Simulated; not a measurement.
{"formula": "BaPtSb", "space_group": "P-6m2", "property": "plasma frequency and Fermi velocity", "method": {"name": "r²SCAN+rVV10", "program": "The DFT code and BoltzTraP2 26.3.1", "known_error": "In our tests on 28 metals, its plasma frequencies missed the measured ones by 13% in the median and were mostly too high, most of all in the magnets Fe and FeSn, at 1.7 and 2.6 times the measured."}, "notes": ["BoltzTraP2 interpolated the bands from 216 irreducible k-points. The sums over the Fermi surface are at 300 K, without spin–orbit coupling. The plasma frequency is Drude's, unscreened. All electrons are taken to have one mean free path λ, which isn't calculated. Correlations that make electrons heavier are left out."], "caution": "The crystal's structure or ground state is in some doubt; see the notes after the results.", "structure": {"cell": {"a": 4.554, "c": 4.896}, "sites": [["Ba", "1a", 0, 0, 0], ["Pt", "1d", "1/3", "2/3", 0.5], ["Sb", "1f", "2/3", "1/3", 0.5]], "relaxed_in": "r²SCAN+rVV10", "starting_structure": "a calculated one from the Materials Project"}, "values": {"plasma_frequency_eV": 4.37, "rms_fermi_velocity_1e5_m_per_s": 6.04, "resistivity_times_mean_free_path_1e-16_ohm_m2": 17.9, "lowest_plasma_frequency_eV": 1.66, "highest_plasma_frequency_eV": 5.23, "resistivity_times_mean_free_path_along_best_axis_1e-16_ohm_m2": 13.2, "resistivity_times_mean_free_path_along_worst_axis_1e-16_ohm_m2": 61.0}, "ground_state": {"method": "r²SCAN+rVV10", "program": "dft", "energy_above_hull_meV_per_atom": 0, "magnetic_order": "none"}, "notes_on_the_results": {"notes": ["The plasma frequency is 5.23 eV in the ab plane and 1.66 along c, with a root mean square of 4.37.", "The resistivity times λ is 13.2 × 10⁻¹⁶ Ω m² in the ab plane and 61.0 along c, with a harmonic mean of 17.9.", "The remaining notes are on the crystal's structure and ground state.", "Only estimates put some other structures of this formula higher, so one may still be lower. They rest partly on a stored DFT result in the DFT code's r²SCAN, shifted by a fit to the scale of the DFT code's r²SCAN+rVV10, and partly on a structure that a learned potential relaxed, and DFT didn't."]}, "run_times": {"this_property": ["r²SCAN+rVV10 single point with band energies, 3 runs (3 atoms, 648 k-points): from 14 s (bands at 84 k-points) to 27 s (bands at 320 k-points) on 4 vCPUs (Intel Xeon), summing to 67 s.", "BoltzTraP2, band interpolation and Boltzmann transport, 2 runs (3 atoms, 2 bands): 5 s (84 irreducible k-points) and 5 s (216 irreducible k-points) on 4 vCPUs (AMD EPYC).", "Together these used 5.1 vCPU-minutes."]}}